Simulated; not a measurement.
{"formula": "PrAlO3", "space_group": "R-3c", "property": "refractive index and optical absorption", "method": {"name": "r²SCAN by independent particles, moved to HSE06's gap, without excitons, local fields, phonons or spin–orbit coupling", "program": "our DFT code"}, "notes": ["The 4f electrons of Pr are held in the core, so every transition from or to them is missing, and the real crystal can absorb light below these onsets.", "The remaining notes are on the crystal's structure and ground state.", "Pr is calculated as trivalent, with its 4f electrons held in the core, so their moment and levels are left out. Its PAW file is pslibrary's, regenerated with an added f projector that was set by agreement with VASP.", "Pr's filled 4f level can really lie above the anions' bands, and narrow the gap greatly.", "The gap in r²SCAN is usually too narrow, unless a real 4f level lies inside it."], "values": {"refractive_index_at_long_wavelengths": 2.0, "electronic_permittivity": 4.01, "refractive_index_at_589_nm": 2.03, "refractive_index_at_589_nm_by_polarisation": {"across c": 2.04, "along c": 2.02}, "birefringence_at_long_wavelengths": 0.022, "birefringence_at_589_nm": 0.023, "abbe_number": 49, "onset_of_direct_absorption_at_1_per_μm_eV": 5.74, "onset_above_band_gap_eV": 0.29, "onset_of_direct_absorption_at_10_per_μm_eV": 6.68, "direct_absorption_at_589_nm_per_μm": 0, "efficiency_of_an_ideal_solar_cell_0.5_μm_thick_by_direct_absorption_percent": 0.0}, "structure": {"cell": {"a": 5.353, "c": 12.995}, "sites": [["Pr", "6a", 0, 0, 0.25], ["Al", "6b", 0, 0, 0], ["O", "18e", 0.4585, 0, 0.25]], "relaxed_in": "r²SCAN", "starting_structure": "a calculated one from the Materials Project"}, "ground_state": {"method": "r²SCAN", "program": "our DFT code", "energy_above_hull_meV_per_atom": 0, "magnetic_order_without_4f_moments": "none"}, "notes_on_the_results": {"notes": ["Every transition is moved up by 0.98 eV, which makes the least direct gap 5.51 eV, as in HSE06. The band gap in HSE06 is 5.45 eV, and without phonons nothing is absorbed between the two.", "The transition across r²SCAN's least direct gap, at Γ, is weak: its Kane energy 2|p|²/m is 0.05 eV, as a mean over polarisations (0.08 across c and 0.00 along c). That is summed over the 2 transitions within about 0.03 eV of the lowest. The first transition at that point whose mean Kane energy is 1 eV or more lies 1.06 eV higher.", "The polarisations' onsets lie close together: their spread, from where one reaches 1 per μm to where all do, is 0.06 eV.", "Up to 13 eV, the mean ε₂, smoothed, has peaks of 7.0 at 9.3 eV and 3.4 at 12.4 eV.", "The onsets share the error of HSE06's gap. In our tests on crystals other than halides to which it gave 4 to 6 eV, HSE06 missed 14 measured band gaps by 0.4 eV on average, nearly always too narrow, and 28 edges of absorption by as much, either way."], "on_the_method": {"known_error": "We have no test with 4f electrons held in the core, and in our tests on 54 other crystals with direct gaps over 1.2 eV, it missed the refractive index measured below the gap by 3% on average."}}, "run_times": {"this_property": ["Our DFT code, HSE06 single point (10 atoms, 4×4×4 k-mesh): 13 s on 16 vCPUs (AMD EPYC).", "Our DFT code, r²SCAN single point with independent-particle optics, 2 runs (10 atoms, 196 k-points): 6 s (1 k-point for the optics, 28 empty bands) and 2.0 min (37 empty bands) on 4 vCPUs (AMD EPYC).", "Together these used 12 vCPU-minutes."]}}